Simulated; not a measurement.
{"formula": "RbSO2F", "space_group": "P2_1/m", "property": "surface energy and band edges", "of": {"face": "(0 0 1)", "termination": "2 O, with Rb at 0.08 Å beneath it as cut"}, "method": {"name": "r²SCAN on a slab, with HSE06 for the band edges that are marked so", "program": "dft", "known_error": "In our tests on ten faces, ionisation energies were on average 0.4 eV off in HSE06 and 0.8 in r²SCAN, and up to 1.1 and 1.7 too low (MgO), and seven faces' affinities 0.3 and 0.4 eV off on average, and up to 0.9 and 1.2; the surface energy is untested."}, "notes": ["The band edges are the crystal's own, and leave out the face's states in the gap.", "The cut breaks 14.1 Rb–O (3.08 Å) and 7.1 Rb–S (3.65 Å) bonds per nm², for the two new faces together.", "The slab is bare and stoichiometric. A learned potential (PET-OMat) chose its cut and starting positions, from which r²SCAN relaxed it, with its middle held. A reconstruction may have been missed.", "The remaining notes are on the crystal's structure and ground state.", "The gap in r²SCAN is typically 20 to 30% too narrow, by our tests."], "caution": "Some of these results are doubtful; see the notes after them.", "structure": {"cell": {"a": 4.78, "b": 5.918, "c": 7.058, "beta": 106.19}, "sites": [["Rb", "2e", 0.1623, 0.25, 0.2852], ["S", "2e", 0.3966, 0.25, 0.8243], ["O", "4f", 0.3308, 0.0447, 0.7026], ["F", "2e", 0.7831, 0.25, 0.8737]], "relaxed_in": "r²SCAN", "starting_structure": "a calculated one from the Materials Project", "slab": {"atoms": 30, "thickness_A": 20.3, "surface_cell": {"a": 4.78, "b": 5.92, "gamma": 90.0}}}, "values": {"surface_energy_J_per_m2": 0.13, "ionisation_energy_eV": 6.38, "electron_affinity_eV": 1.75, "ionisation_energy_hse06_eV": 7.16, "electron_affinity_hse06_eV": 1.35, "gap_at_face_eV": 4.51, "filled_surface_states_above_valence_top_eV": 0.12, "tensile_surface_stress_averaged_over_directions_N_per_m": 0.3, "outer_atoms_move_out_from_slab_middle_A": {"O": 0.01}}, "ground_state": {"method": "r²SCAN", "program": "dft", "energy_above_hull_meV_per_atom": 53, "magnetic_order": "none"}, "notes_on_the_results": {"notes": ["The face is weakly bound and r²SCAN lacks long-range dispersion forces, so its surface energy may be too low.", "Another cut of this face gives 0.099 J/m²."]}, "run_times": {"this_property": ["The learned potential PET-OMat, first guess at the structure, which DFT may not use (10 atoms): 8 s on 4 vCPUs (Intel Xeon).", "The learned potential PET-OMat, screening and relaxations of candidate slabs, 3 runs (at most 128 atoms): from 78 s (1 face) to 3.9 min (14 faces) on 16 vCPUs, summing to 6.6 min.", "r²SCAN relaxation in a fixed cell, 8 runs (cell with vacuum): from 9 s (20 atoms, 12 k-points, 5 steps) to 33 s (50 atoms, 9 k-points, 6 steps) on 16 vCPUs (AMD EPYC), summing to 2.2 min.", "r²SCAN single point, 10 runs: from 8 s (10 atoms, 80 k-points) to 28 s (30 atoms, 12 k-points, cell with vacuum) on 4 vCPUs (AMD EPYC), summing to 2.6 min.", "r²SCAN single point, 5 runs (cell with vacuum): from 10 s (30 atoms, 9 k-points) to 20 s (50 atoms, 12 k-points) on 16 vCPUs (AMD EPYC), summing to 70 s.", "r²SCAN single point with band energies, 4 runs (cell with vacuum): from 16 s (30 atoms, 20 k-points, bands at 28 k-points) to 54 s (50 atoms, 9 k-points, bands at 20 k-points) on 16 vCPUs (AMD EPYC), summing to 2.2 min.", "r²SCAN single point with band energies, 2 runs (10 atoms, bands at 1 k-point): 6 s (30 k-points) and 7 s (36 k-points) on 4 vCPUs (AMD EPYC).", "HSE06 single point with band energies (10 atoms, 30 k-points, bands at 3 k-points): 8 s on 16 vCPUs (AMD EPYC).", "HSE06 single point, 4 runs (cell with vacuum): from 13 s (20 atoms, 9 k-points) to 34 s (30 atoms, 6 k-points) on 16 vCPUs (AMD EPYC), summing to 97 s.", "Together these used 3.9 vCPU-hours.", "These runs were for 4 cuts of its faces together."]}}